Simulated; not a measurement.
{"formula": "V4Mn3Ga", "space_group": "Pmmm", "property": "electric field gradients and quadrupole couplings", "method": {"name": "r²SCAN", "program": "dft", "known_error": "In our tests on 74 crystals, none a known magnet or with a U, 83 quadrupole couplings lay typically 10% from the measured ones, but small ones can be far off, and in four salts with nearly degenerate d orbitals Fe's Mössbauer splittings were mostly 1.6 to 3 times too large."}, "notes": ["The gradients are for atoms at rest. Vzz is the tensor's principal value of largest size. A coupling is the size of eQVzz/h, for the isotope's tabulated quadrupole moment Q (Stone, IAEA, INDC(NDS)-0833, 2021). A site's number counts its element's sites in the structure's order.", "The gradients are those of the magnetic state, whose order, uneven filling of the orbitals or slight distortion can give a site a gradient or an asymmetry that the structure's symmetry forbids. Where it makes a site's atoms differ, the largest is given. An NQR line leaves out the hyperfine field of that order, which would split it.", "The remaining notes are on the crystal's structure and ground state.", "r²SCAN can give a metal moments that are too large, or that the real one lacks, and can choose the wrong order.", "r²SCAN's large moments on V made several metals' volumes over 5% too large in our tests."], "caution": "Some of these results are doubtful; see the notes after them.", "values": {"sites": {"V1": {"Vzz_1e21_V_per_m2": 0.2, "asymmetry": 0.86, "isotope": "51V", "quadrupole_coupling_size_MHz": 0.253, "highest_NQR_line_MHz": 0.05}, "V2": {"Vzz_1e21_V_per_m2": -4.08, "asymmetry": 0.06, "isotope": "51V", "quadrupole_coupling_size_MHz": 5.13, "highest_NQR_line_MHz": 1.1}, "V3": {"Vzz_1e21_V_per_m2": -1.42, "asymmetry": 0.2, "isotope": "51V", "quadrupole_coupling_size_MHz": 1.78, "highest_NQR_line_MHz": 0.381}, "Mn1": {"Vzz_1e21_V_per_m2": -0.94, "asymmetry": 0.5, "isotope": "55Mn", "quadrupole_coupling_size_MHz": 7.52, "highest_NQR_line_MHz": 2.16}, "Mn2": {"Vzz_1e21_V_per_m2": -0.75, "asymmetry": 0.8, "isotope": "55Mn", "quadrupole_coupling_size_MHz": 5.97, "highest_NQR_line_MHz": 1.63}, "Ga": {"Vzz_1e21_V_per_m2": -2.15, "asymmetry": 0.75, "Vzz_axis": "along b", "isotope": "69Ga", "quadrupole_coupling_size_MHz": 8.88, "highest_NQR_line_MHz": 4.83}}}, "structure": {"cell": {"a": 3.042, "b": 4.253, "c": 8.48}, "sites": [["V", "1a", 0, 0, 0], ["V", "1c", 0, 0, 0.5], ["V", "2r", 0, 0.5, 0.2438], ["Mn", "1f", 0.5, 0.5, 0], ["Mn", "2s", 0.5, 0, 0.2502], ["Ga", "1h", 0.5, 0.5, 0.5]], "relaxed_in": "r²SCAN", "starting_structure": "a calculated one from the Alexandria database"}, "ground_state": {"method": "r²SCAN", "program": "dft", "energy_above_hull_meV_per_atom": 60, "magnetic_order": "ferrimagnetic"}, "notes_on_the_results": {"notes": ["By Löwdin's projections, Ga's p orbital along the axis of Vzz holds 1.03 electrons, and the two across it 0.94 each on average. These counts move charge from anions to cations, so they compare only between sites with like neighbours, and to about 0.03 electron. In our tests an imbalance of under 0.2 electron followed the gradient poorly.", "At V1, V2, V3, Mn1 and Mn2, a coarser mesh of k-points may change the gradient by up to a quarter, or by 0.04 × 10²¹ V/m² where it is small.", "Where the asymmetry is near 1, Vzz's sign and axis say little."]}, "run_times": {"this_property": ["r²SCAN single point with electric field gradients, 2 runs (8 atoms, spin-polarised): 41 s (1,650 k-points) and 2.5 min (3,528 k-points) on 16 vCPUs.", "r²SCAN single point (8 atoms, 800 k-points, spin-polarised): 89 s on 16 vCPUs (Intel Xeon).", "Together these used 74 vCPU-minutes."]}}